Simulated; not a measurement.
{"formula": "MgS", "space_group": "R3m", "property": "piezoelectric response", "method": {"name": "r²SCAN, from the Berry phases and stresses of strained cells, the Born charges and the vibrations at Γ, at 0 K", "program": "our DFT code", "known_error": "In our tests of r²SCAN on three crystals like wurtzite, d₃₃ was 2 to 20% from the measured one, and a soft crystal's coefficients, or those whose electrons' and atoms' parts largely cancel, can be much further off."}, "notes": ["The coefficients are the independent ones of one domain, in Voigt's notation, with x along a and y in the plane of a and b. e is for a held strain, and d for a free crystal. Both change sign in the inverted crystal.", "The remaining notes are on the crystal's structure and ground state.", "The gap in r²SCAN is typically 20 to 30% too narrow, by our tests."], "values": {"largest_longitudinal_e_C_per_m2": 0.43, "largest_longitudinal_d_pC_per_N": 7.1, "largest_shear_d_pC_per_N": 10.8, "size_of_hydrostatic_d_pC_per_N": 0.3, "largest_longitudinal_g_mV_m_per_N": 117, "largest_thickness_coupling_k2_percent": 3.2, "largest_shear_thickness_coupling_k2_percent": 5.4, "largest_clamped_film_e31f_C_per_m2": 0.37, "largest_harvesting_figure_GPa": 2.4, "e_C_per_m2": {"e15": -0.18, "e22": -0.08, "e31": -0.2, "e33": 0.43}, "d_pC_per_N": {"d15": -9.1, "d22": -1.3, "d31": -3.4, "d33": 7.1}, "elastic_constants_GPa": {"C11": 91.2, "C12": 49.8, "C13": 39.9, "C33": 98.4, "C44": 18.7, "C14": -3.4}}, "structure": {"cell": {"a": 4.011, "c": 58.633}, "sites": [["Mg", "3a", 0, 0, 0], ["Mg", "3a", 0, 0, 0.111], ["Mg", "3a", 0, 0, 0.222], ["Mg", "3a", 0, 0, 0.389], ["Mg", "3a", 0, 0, 0.611], ["Mg", "3a", 0, 0, 0.8334], ["S", "3a", 0, 0, 0.0419], ["S", "3a", 0, 0, 0.1529], ["S", "3a", 0, 0, 0.2639], ["S", "3a", 0, 0, 0.4308], ["S", "3a", 0, 0, 0.6529], ["S", "3a", 0, 0, 0.8751]], "relaxed_in": "r²SCAN", "starting_structure": "a calculated one from the Alexandria database"}, "ground_state": {"method": "r²SCAN", "program": "our DFT code", "energy_above_hull_meV_per_atom": 29, "magnetic_order": "none"}, "repeats": [{"of": "piezoelectricity", "report": ["VASP relaxed the crystal again, and strained it with its atoms held, for the stress, the forces and the Berry phase in r²SCAN. Its vibrations at Γ and Born charges then give the atoms' shifts and what they add. The electronic permittivity, on which k² and g rest in part, is our DFT code's.", "Piezoelectric stress coefficients, with x along a and y in the plane of a and b: e₁₅ = −0.18, e₂₂ = −0.09, e₃₁ = −0.21 and e₃₃ = 0.45 C/m². Strain coefficients, for a free crystal: d₁₅ = −9.2, d₂₂ = −1.4, d₃₁ = −3.5 and d₃₃ = 7.4 pC/N. In the same axes, an inverted copy of the crystal has the opposite signs.", "Elastic constants, with the atoms free and no field: C₁₁ = 92.8, C₁₂ = 50.7, C₁₃ = 40.8, C₃₃ = 99.7, C₄₄ = 19.0 and C₁₄ = −3.4 GPa.", "The longitudinal e is largest in size along c, at +0.45 C/m². Of that, −0.44 comes from the electrons with the atoms held, and +0.89 from the atoms' shifts, to which the vibration at 331 cm⁻¹ (59% Mg and 41% S, by kinetic energy) gives +0.76.", "A plate's most nearly longitudinal thickness vibration has a coupling k² of up to 3.4%, with the plate's normal along c. Along it, the static permittivity with the cell held is 6.4, and the stiffness against stretching is 100 GPa. A shear thickness vibration's k² is up to 5.8%, with the normal along (x, y, z) = (0.00, 0.56, 0.83). Its motion is along (x, y, z) = (0.00, 0.86, −0.51), with an e of 0.31 C/m² in size and a stiffness at zero field of 27.6 GPa. The static permittivity along that normal is 6.3.", "In a film that its substrate holds in the plane, the transverse coefficient e₃₁,f, which is the charge on its faces for a stretch in the plane, is up to 0.39 C/m² in size, with the film's normal along c. With that normal, e₃₁,f is −0.39 C/m² for any stretch in the plane. Of the −0.39, +0.40 comes from the electrons with the atoms held, and −0.79 from the atoms' shifts, to which the vibration at 331 cm⁻¹ (59% Mg and 41% S, by kinetic energy) gives −0.68. The harvesting figure e₃₁,f²/ε is up to 2.6 GPa, with the normal along c, where the film's relative permittivity is 6.6.", "In size, the largest longitudinal d is 7.4 pC/N, along c. The largest voltage coefficient g of a plate with electrodes on its faces, which is d over the free crystal's permittivity, both along its normal, is 120 mV m/N, along c. The largest shear coefficient of any cut is 11.1 pC/N in size, with the field along (x, y, z) = (0.00, 0.52, 0.85), and the shear in a plane that contains the field. The hydrostatic coefficient, which is the polarisation that an equal pressure on all sides gives, is 0.3 pC/N in size. For a field along the polar axis, in whichever sense gives the larger result, the least of the three principal strain coefficients is −3.5 pC/N.", "The repeat of the piezoelectricity took the electronic permittivity from our DFT code, so it doesn't test that."], "run_times": {"this_calculation": ["The learned potential PET-OMat, finite-difference Hessian to precondition DFT's relaxation (12 atoms): 8 s on 4 vCPUs (Intel Xeon).", "Our DFT code, r²SCAN DFPT Γ-point phonons, permittivity and Born charges with their ground state (12 atoms, 49 k-points, further k-points of its own for the field's response): 36 s on 16 vCPUs (Intel Xeon)."]}}], "notes_on_the_results": {"notes": ["The longitudinal e is largest in size along c, at +0.43 C/m². Of that, −0.44 comes from the electrons with the atoms held, and +0.87 from the atoms' shifts, to which the vibration at 330 cm⁻¹ (59% Mg and 41% S, by kinetic energy) gives +0.75.", "A plate's most nearly longitudinal thickness vibration has a coupling k² of up to 3.2%, with the plate's normal along c. Along it, the static permittivity with the cell held is 6.4, and the stiffness against stretching is 98 GPa. A shear thickness vibration's k² is up to 5.4%, with the normal along (x, y, z) = (0.00, 0.55, 0.83). Its motion is along (x, y, z) = (0.00, 0.86, −0.50), with an e of 0.30 C/m² in size and a stiffness at zero field of 27.2 GPa. The static permittivity along that normal is 6.3.", "In a film that its substrate holds in the plane, the transverse coefficient e₃₁,f, which is the charge on its faces for a stretch in the plane, is up to 0.37 C/m² in size, with the film's normal along c. With that normal, e₃₁,f is −0.37 C/m² for any stretch in the plane. Of the −0.37, +0.41 comes from the electrons with the atoms held, and −0.78 from the atoms' shifts, to which the vibration at 330 cm⁻¹ (59% Mg and 41% S, by kinetic energy) gives −0.68. The harvesting figure e₃₁,f²/ε is up to 2.4 GPa, with the normal along c, where the film's relative permittivity is 6.6.", "In size, the largest longitudinal d is 7.1 pC/N, along c. The largest voltage coefficient g of a plate with electrodes on its faces, which is d over the free crystal's permittivity, both along its normal, is 117 mV m/N, along c. The largest shear coefficient of any cut is 10.8 pC/N in size, with the field along (x, y, z) = (0.00, 0.52, 0.85), and the shear in a plane that contains the field. The hydrostatic coefficient, which is the polarisation that an equal pressure on all sides gives, is 0.3 pC/N in size. For a field along the polar axis, in whichever sense gives the larger result, the least of the three principal strain coefficients is −3.4 pC/N.", "The remaining notes are on the crystal's structure and ground state.", "The crystal lies 29 meV per atom above another structure of this formula, a measured one (COD 9008672) in space group Fm-3m."]}, "run_times": {"this_property": ["Our DFT code, r²SCAN DFPT Γ-point phonons, permittivity and Born charges with their ground state (12 atoms, 49 k-points, further k-points of its own for the field's response): 16 s on 16 vCPUs (AMD EPYC).", "Our DFT code, r²SCAN single point with Berry-phase polarisation (12 atoms, 6×6×6 k-mesh): 18 s on 4 vCPUs (Intel Xeon).", "Our DFT code, r²SCAN single point with Berry-phase polarisation, 4 runs (12 atoms, 6×6×6 k-mesh): 6 to 12 s each on 16 vCPUs, summing to 41 s.", "Together these used 16 vCPU-minutes."]}}